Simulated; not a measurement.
{"material": "Si₀.₁₅₆₂₅Ge₀.₈₄₃₇₅/Ge on Si₀.₂₅Ge₀.₇₅(001)", "family": "junctions of silicon, germanium and tin", "design": {"substrate": "Si0.25Ge0.75", "face": "001", "first": "Si0.15625Ge0.84375", "second": "Ge"}, "junction": "Si₀.₁₅₆₂₅Ge₀.₈₄₃₇₅/Ge on Si₀.₂₅Ge₀.₇₅(001)", "substrate": "Si0.25Ge0.75", "face": "001", "method": "VASP. Each layer is strained to the substrate's lattice and relaxed in r²SCAN+rVV10. Its band edges are HSE06's, plus the shift that spin–orbit coupling gives the valence edge in r²SCAN. A superlattice of the two, relaxed in r²SCAN, lines them up. An alloy's conduction edge is the centre of its lowest unfolded valley. Its valence edge comes from the centre of its cell's three top levels, split again by the standard three-band formula, with its parents' calculated splitting under this strain and the cell's own strength of spin–orbit coupling.", "check_against_measurements": {"summary": "Against 19 measured junctions on (001), the barrier for holes missed by 0.10 eV on average, which passed narrowly. Most were measured by only one laboratory each, 17 have pure silicon as one side, and only three differ in tin, by up to 10%. The four barriers for electrons all join silicon to alloys with at most 35% germanium, so those in germanium-rich or tin alloys are unchecked, as are junctions of germanium with its tin alloys, the (110) face and the gaps.", "properties": {"barrier for holes": {"bar": "met", "least_change_taken_as_resolved": "0.2 eV"}, "barrier for electrons": {"bar": "missed, with only four measured junctions against the six needed, though those were 0.05 eV off on average", "least_change_taken_as_resolved": "0.2 eV"}}}, "limits": "The atoms are at rest and the interfaces abrupt. Each layer is taken as coherent and uniform, whether or not it could be grown so. This method's gaps are mostly too small, by up to about 0.3 eV in cubic III–V compounds, 0.5 in cubic II–VI ones and 0.9 in ZnO, so it can close a narrow gap that is really open. Against the centre of the top levels in cells of 256 atoms, in r²SCAN without spin–orbit coupling, an alloy's valence edge was mostly within 0.04 eV, but up to 0.12 too low in alloys of very unlike anions, whose highest, partly localised level lay up to 0.18 above it. The small cell also mixes the valleys, so the conduction edge can lie 0.3 eV above the cell's lowest level, and is then uncertain by about 0.1.", "definition": "A barrier is the step in energy that a carrier meets in passing from the first layer into the second, as the mean of the superlattice's two interfaces. For electrons it is the second layer's conduction edge less the first's, and for holes the first layer's valence edge less the second's.", "barriers_eV": {"HSE06": {"electrons": -0.033, "holes": -0.151}, "HSE06 with spin–orbit coupling": {"electrons": -0.033, "holes": -0.162}}, "alignment_as_calculated": "of type I, with both carriers in the second layer, though its smaller barrier is near enough to zero for the method's error to change the type", "first_layer": {"material": "Si0.15625Ge0.84375", "cell": "one special quasirandom structure of 32 atoms", "unstrained_a_by_Vegards_law_A": 5.616, "mean_strain_in_plane_percent": -0.36, "strain_along_growth_axis_percent": 0.15, "mean_tensile_stress_in_plane_GPa": -0.4, "mean_bond_lengths_A": {"Ge–Ge": 2.44, "Si–Ge": 2.4, "Si–Si": 2.362}, "band_gap_eV": {"HSE06": 0.984, "HSE06 with spin–orbit coupling": 0.899}, "HSE06_valleys_above_conduction_edge_eV": {"L": [0.0, 0.02, 0.01, 0.01], "Δ": [0.02, 0.02, 0.05], "X": [0.14, 0.15, 0.17], "Γ": [0.44]}, "splitting_of_top_two_valence_bands_from_its_parents_under_this_strain_eV": 0.033, "small_cells_own_highest_level_above_the_valence_edge_eV": -0.0, "structure_before_relaxing": {"cell_A": [[7.914, 0.0, 0.0], [0.0, 7.914, 0.0], [0.0, 0.0, 11.27]], "symbols": ["Si", "Ge", "Ge", "Ge", "Si", "Ge", "Ge", "Ge", "Ge", "Ge", "Ge", "Ge", "Si", "Ge", "Ge", "Ge", "Ge", "Ge", "Si", "Si", "Ge", "Ge", "Ge", "Ge", "Ge", "Ge", "Ge", "Ge", "Ge", "Ge", "Ge", "Ge"], "positions_A": [[0.0, 0.0, 0.704], [1.978, 0.0, 2.113], [1.978, 1.978, 3.522], [0.0, 1.978, 4.931], [0.0, 0.0, 6.339], [1.978, 0.0, 7.748], [1.978, 1.978, 9.157], [0.0, 1.978, 10.565], [0.0, 3.957, 0.704], [1.978, 3.957, 2.113], [1.978, 5.935, 3.522], [0.0, 5.935, 4.931], [0.0, 3.957, 6.339], [1.978, 3.957, 7.748], [1.978, 5.935, 9.157], [0.0, 5.935, 10.565], [3.957, 0.0, 0.704], [5.935, 0.0, 2.113], [5.935, 1.978, 3.522], [3.957, 1.978, 4.931], [3.957, 0.0, 6.339], [5.935, 0.0, 7.748], [5.935, 1.978, 9.157], [3.957, 1.978, 10.565], [3.957, 3.957, 0.704], [5.935, 3.957, 2.113], [5.935, 5.935, 3.522], [3.957, 5.935, 4.931], [3.957, 3.957, 6.339], [5.935, 3.957, 7.748], [5.935, 5.935, 9.157], [3.957, 5.935, 10.565]]}, "structure_after_relaxing": {"cell_A": [[7.914, 0.0, 0.0], [0.0, 7.914, 0.0], [0.0, 0.0, 11.249]], "symbols": ["Si", "Ge", "Ge", "Ge", "Si", "Ge", "Ge", "Ge", "Ge", "Ge", "Ge", "Ge", "Si", "Ge", "Ge", "Ge", "Ge", "Ge", "Si", "Si", "Ge", "Ge", "Ge", "Ge", "Ge", "Ge", "Ge", "Ge", "Ge", "Ge", "Ge", "Ge"], "positions_A": [[-0.005, 0.008, 0.718], [1.951, 0.006, 2.1], [1.994, 1.974, 3.545], [-0.027, 1.979, 4.944], [-0.003, 0.005, 6.32], [1.955, 0.008, 7.698], [1.965, 1.974, 9.132], [-0.001, 1.95, 10.569], [-0.006, 3.948, 0.716], [1.977, 3.951, 2.122], [1.964, 5.94, 3.521], [-0.001, 5.935, 4.968], [-0.003, 3.952, 6.321], [1.951, 3.949, 7.704], [1.969, 5.94, 9.127], [-0.005, 5.963, 10.576], [3.961, 0.004, 0.709], [5.962, 0.032, 2.123], [5.922, 1.974, 3.544], [3.984, 1.974, 4.894], [3.962, 0.031, 6.298], [5.96, 0.004, 7.704], [5.948, 1.974, 9.132], [3.957, 1.978, 10.532], [3.962, 3.953, 0.709], [5.935, 3.926, 2.147], [5.948, 5.941, 3.521], [3.957, 5.94, 4.914], [3.962, 3.927, 6.298], [5.964, 3.953, 7.711], [5.945, 5.94, 9.127], [3.961, 5.936, 10.538]]}}, "second_layer": {"material": "Ge", "cell": "four atoms", "unstrained_a_by_Vegards_law_A": 5.65, "mean_strain_in_plane_percent": -0.96, "strain_along_growth_axis_percent": 0.76, "mean_tensile_stress_in_plane_GPa": -1.5, "mean_bond_lengths_A": {"Ge–Ge": 2.437}, "band_gap_eV": {"HSE06": 0.8, "HSE06 with spin–orbit coupling": 0.704}, "HSE06_valleys_above_conduction_edge_eV": {"L": [0.0, 0.0, 0.0, 0.0], "Δ": [0.13, 0.13, 0.3], "Γ": [0.17], "X": [0.34, 0.34, 0.48]}, "r2SCAN_splitting_of_top_two_valence_bands_eV": 0.078, "structure_before_relaxing": {"cell_A": [[3.957, 0.0, 0.0], [0.0, 3.957, 0.0], [0.0, 0.0, 5.701]], "symbols": ["Ge", "Ge", "Ge", "Ge"], "positions_A": [[0.0, 0.0, 0.713], [1.978, 0.0, 2.138], [1.978, 1.978, 3.563], [0.0, 1.978, 4.989]]}, "structure_after_relaxing": {"cell_A": [[3.957, 0.0, 0.0], [0.0, 3.957, 0.0], [0.0, 0.0, 5.693]], "symbols": ["Ge", "Ge", "Ge", "Ge"], "positions_A": [[0.0, -0.0, 0.712], [1.978, 0.0, 2.135], [1.978, 1.978, 3.558], [-0.0, 1.978, 4.981]]}}, "superlattice_before_relaxing": {"cell_A": [[7.914, 0.0, 0.0], [0.0, 7.914, 0.0], [0.0, 0.0, 33.952]], "symbols": ["Si", "Ge", "Ge", "Ge", "Si", "Ge", "Ge", "Ge", "Ge", "Ge", "Ge", "Ge", "Si", "Ge", "Ge", "Ge", "Ge", "Ge", "Si", "Si", "Ge", "Ge", "Ge", "Ge", "Ge", "Ge", "Ge", "Ge", "Ge", "Ge", "Ge", "Ge", "Si", "Ge", "Ge", "Ge", "Ge", "Ge", "Ge", "Ge", "Ge", "Ge", "Si", "Si", "Ge", "Ge", "Ge", "Ge", "Ge", "Ge", "Ge", "Ge", "Ge", "Ge", "Ge", "Ge", "Ge", "Ge", "Ge", "Ge", "Ge", "Ge", "Ge", "Ge", "Ge", "Ge", "Ge", "Ge", "Ge", "Ge", "Ge", "Ge", "Ge", "Ge", "Ge", "Ge", "Ge", "Ge", "Ge", "Ge", "Ge", "Ge", "Ge", "Ge", "Ge", "Ge", "Ge", "Ge", "Ge", "Ge", "Ge", "Ge", "Ge", "Ge", "Ge", "Ge"], "positions_A": [[7.909, 0.008, 0.718], [1.951, 0.006, 2.1], [1.994, 1.974, 3.545], [7.887, 1.979, 4.944], [7.911, 0.005, 6.32], [1.955, 0.008, 7.698], [1.965, 1.974, 9.132], [7.913, 1.95, 10.569], [7.908, 3.948, 0.716], [1.977, 3.951, 2.122], [1.964, 5.94, 3.521], [7.913, 5.935, 4.968], [7.91, 3.952, 6.321], [1.951, 3.949, 7.704], [1.969, 5.94, 9.127], [7.909, 5.963, 10.576], [3.961, 0.004, 0.709], [5.962, 0.032, 2.123], [5.922, 1.974, 3.544], [3.984, 1.974, 4.894], [3.962, 0.031, 6.298], [5.96, 0.004, 7.704], [5.948, 1.974, 9.132], [3.957, 1.978, 10.532], [3.962, 3.953, 0.709], [5.935, 3.926, 2.147], [5.948, 5.941, 3.521], [3.957, 5.94, 4.914], [3.962, 3.927, 6.298], [5.964, 3.953, 7.711], [5.945, 5.94, 9.127], [3.961, 5.936, 10.538], [7.909, 0.008, 11.966], [1.951, 0.006, 13.349], [1.994, 1.974, 14.794], [7.887, 1.979, 16.193], [7.908, 3.948, 11.965], [1.977, 3.951, 13.371], [1.964, 5.94, 14.77], [7.913, 5.935, 16.217], [3.961, 0.004, 11.958], [5.962, 0.032, 13.372], [5.922, 1.974, 14.793], [3.984, 1.974, 16.143], [3.962, 3.953, 11.958], [5.935, 3.926, 13.396], [5.948, 5.941, 14.77], [3.957, 5.94, 16.163], [0.0, 0.0, 17.585], [1.978, 0.0, 19.008], [1.978, 1.978, 20.431], [0.0, 1.978, 21.855], [0.0, 0.0, 23.278], [1.978, 0.0, 24.701], [1.978, 1.978, 26.124], [0.0, 1.978, 27.548], [0.0, 0.0, 28.971], [1.978, 0.0, 30.394], [1.978, 1.978, 31.817], [0.0, 1.978, 33.24], [0.0, 3.957, 17.585], [1.978, 3.957, 19.008], [1.978, 5.935, 20.431], [0.0, 5.935, 21.855], [0.0, 3.957, 23.278], [1.978, 3.957, 24.701], [1.978, 5.935, 26.124], [0.0, 5.935, 27.548], [0.0, 3.957, 28.971], [1.978, 3.957, 30.394], [1.978, 5.935, 31.817], [0.0, 5.935, 33.24], [3.957, 0.0, 17.585], [5.935, 0.0, 19.008], [5.935, 1.978, 20.431], [3.957, 1.978, 21.855], [3.957, 0.0, 23.278], [5.935, 0.0, 24.701], [5.935, 1.978, 26.124], [3.957, 1.978, 27.548], [3.957, 0.0, 28.971], [5.935, 0.0, 30.394], [5.935, 1.978, 31.817], [3.957, 1.978, 33.24], [3.957, 3.957, 17.585], [5.935, 3.957, 19.008], [5.935, 5.935, 20.431], [3.957, 5.935, 21.855], [3.957, 3.957, 23.278], [5.935, 3.957, 24.701], [5.935, 5.935, 26.124], [3.957, 5.935, 27.548], [3.957, 3.957, 28.971], [5.935, 3.957, 30.394], [5.935, 5.935, 31.817], [3.957, 5.935, 33.24]]}, "superlattice_after_relaxing": {"cell_A": [[7.914, 0.0, 0.0], [0.0, 7.914, 0.0], [0.0, 0.0, 33.952]], "symbols": ["Si", "Ge", "Ge", "Ge", "Si", "Ge", "Ge", "Ge", "Ge", "Ge", "Ge", "Ge", "Si", "Ge", "Ge", "Ge", "Ge", "Ge", "Si", "Si", "Ge", "Ge", "Ge", "Ge", "Ge", "Ge", "Ge", "Ge", "Ge", "Ge", "Ge", "Ge", "Si", "Ge", "Ge", "Ge", "Ge", "Ge", "Ge", "Ge", "Ge", "Ge", "Si", "Si", "Ge", "Ge", "Ge", "Ge", "Ge", "Ge", "Ge", "Ge", "Ge", "Ge", "Ge", "Ge", "Ge", "Ge", "Ge", "Ge", "Ge", "Ge", "Ge", "Ge", "Ge", "Ge", "Ge", "Ge", "Ge", "Ge", "Ge", "Ge", "Ge", "Ge", "Ge", "Ge", "Ge", "Ge", "Ge", "Ge", "Ge", "Ge", "Ge", "Ge", "Ge", "Ge", "Ge", "Ge", "Ge", "Ge", "Ge", "Ge", "Ge", "Ge", "Ge", "Ge"], "positions_A": [[7.908, 0.012, 0.705], [1.946, 0.007, 2.091], [1.993, 1.973, 3.54], [7.887, 1.979, 4.942], [7.911, 0.005, 6.318], [1.954, 0.009, 7.695], [1.964, 1.975, 9.13], [7.913, 1.95, 10.569], [7.907, 3.944, 0.706], [1.975, 3.95, 2.116], [1.963, 5.941, 3.515], [7.913, 5.935, 4.965], [7.91, 3.952, 6.319], [1.951, 3.949, 7.702], [1.968, 5.94, 9.125], [7.909, 5.963, 10.576], [3.962, 0.005, 0.71], [5.967, 0.034, 2.116], [5.923, 1.973, 3.541], [3.984, 1.975, 4.889], [3.962, 0.031, 6.294], [5.961, 0.004, 7.701], [5.95, 1.974, 9.13], [3.957, 1.978, 10.528], [3.962, 3.952, 0.708], [5.937, 3.924, 2.142], [5.95, 5.941, 3.516], [3.957, 5.94, 4.908], [3.962, 3.927, 6.295], [5.965, 3.953, 7.708], [5.946, 5.94, 9.125], [3.961, 5.936, 10.534], [7.909, 0.008, 11.966], [1.955, 0.007, 13.344], [2.005, 1.972, 14.792], [7.886, 1.978, 16.165], [7.909, 3.948, 11.968], [1.982, 3.95, 13.37], [1.974, 5.942, 14.766], [7.913, 5.936, 16.192], [3.961, 0.004, 11.952], [5.959, 0.033, 13.368], [5.911, 1.973, 14.791], [3.984, 1.972, 16.158], [3.961, 3.953, 11.953], [5.931, 3.925, 13.393], [5.939, 5.942, 14.766], [3.957, 5.943, 16.177], [-0.004, 0.007, 17.601], [1.986, 0.011, 19.006], [1.981, 1.979, 20.438], [0.0, 1.979, 21.858], [0.001, -0.002, 23.278], [1.978, -0.001, 24.704], [1.978, 1.979, 26.127], [0.0, 1.979, 27.551], [0.0, -0.001, 28.973], [1.977, -0.003, 30.399], [1.974, 1.974, 31.822], [-0.001, 1.952, 33.251], [-0.004, 3.95, 17.599], [1.988, 3.947, 19.002], [1.984, 5.935, 20.421], [0.002, 5.935, 21.849], [0.001, 3.959, 23.279], [1.978, 3.957, 24.704], [1.978, 5.935, 26.127], [0.0, 5.935, 27.55], [0.0, 3.958, 28.975], [1.974, 3.959, 30.407], [1.972, 5.939, 31.836], [-0.007, 5.96, 33.272], [3.962, 0.03, 17.573], [5.928, 0.005, 19.015], [5.933, 1.979, 20.439], [3.957, 1.979, 21.862], [3.956, -0.001, 23.282], [5.936, -0.001, 24.703], [5.935, 1.979, 26.127], [3.956, 1.98, 27.553], [3.956, -0.002, 28.974], [5.936, -0.002, 30.396], [5.939, 1.974, 31.82], [3.957, 1.977, 33.235], [3.962, 3.928, 17.562], [5.926, 3.952, 19.011], [5.93, 5.935, 20.431], [3.955, 5.935, 21.857], [3.956, 3.958, 23.282], [5.936, 3.958, 24.703], [5.935, 5.935, 26.127], [3.956, 5.934, 27.551], [3.956, 3.958, 28.981], [5.939, 3.958, 30.403], [5.941, 5.94, 31.826], [3.963, 5.937, 33.246]]}, "run_times": ["r²SCAN+rVV10 relaxation of a strained layer in VASP, 2 runs (4 to 32 atoms): 183 to 4,111 s each on 16 vCPUs (Intel Xeon).", "r²SCAN and HSE06 levels of a strained layer in VASP, 2 runs (4 to 32 atoms): 183 to 4,453 s each on 16 vCPUs (Intel Xeon).", "r²SCAN levels of a strained layer, without and with spin–orbit coupling, in VASP, 2 runs (4 to 32 atoms): 90 to 752 s each on 16 vCPUs (AMD EPYC).", "r²SCAN relaxation of the superlattice in VASP (96 atoms): 1,250 s on 60 vCPUs (Intel Xeon)."]}